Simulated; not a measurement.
{"formula": "CrRuP2", "space_group": "Cmc2_1", "property": "magnetic ground state among collinear orders", "method": {"name": "r²SCAN", "program": "dft", "known_error": "On metals of V to Ni other than oxides and halides in our tests, it told rightly whether a magnet has a net moment or is an antiferromagnet in 82 of 96, made strong magnets' net moments 14% too large on average, and gave moments to 13 of 22 that have no magnetic order. Its competing phases and elements may have used any of our builds. Put on one zero, their energies agreed within 0.13 meV per atom in nine of ten, but about one magnetic run in fifty ended in another state."}, "notes": ["The moments are spins alone, and a site's is that within a sphere whose radius is about 0.4 of its atom's shortest bond.", "A label such as Cr2 counts that element's sites, in the structure's order.", "The polarisation is averaged over about 0.1 eV.", "The crystal's relaxation began in space group Pmc2_1 with 8 atoms in the primitive cell, and didn't keep that symmetry.", "r²SCAN puts the magnetic metals Cr, Fe and Co too low in energy beside many of their compounds, so one that has been made can seem unstable, most of all where that element is among its competing phases.", "r²SCAN can give a metal moments that are too large, or that the real one lacks, and can choose the wrong order."], "caution": "Some of these results are doubtful; see the notes after them.", "structure": {"cell": {"a": 6.604, "b": 11.93, "c": 5.476}, "sites": [["Cr", "4a", 0, 0.0222, 0], ["Cr", "4a", 0, 0.4751, 0.491], ["Ru", "8b", 0.2269, 0.2241, 0.0099], ["P", "4a", 0, 0.1639, 0.3229], ["P", "4a", 0, 0.3364, 0.7772], ["P", "8b", 0.2482, 0.0897, 0.6945]], "relaxed_in": "r²SCAN", "starting_structure": "a calculated one, made by putting other elements into a structure from the Materials Project or the Crystallography Open Database and relaxing it with the learned potential PET-OMat"}, "values": {"magnetic_order": "ferrimagnetic", "kind_of_order_is_decided_in_this_method": false, "net_moment_μB_per_formula_unit": 0.0, "site_moments_μB": {"Cr2": 2.25, "Cr1": -2.2, "P2": -0.08, "P1": 0.06}, "spin_polarisation_at_fermi_level_percent": 97, "whole_band_gap_of_the_insulating_spin_eV": 0.25, "list_of_orders": [{"order": "the ground state's order (spins opposed in none of the Cr–Cr pairs at 2.77 Å, all at 3.24 Å and all at 6.06 Å)", "energy_meV_per_magnetic_atom": -43}, {"order": "parallel spins", "energy_meV_per_magnetic_atom": 0}, {"order": "spins opposed in none of the Cr–Cr pairs at 2.77 Å, all at 3.24 Å and none at 6.06 Å", "energy_meV_per_magnetic_atom": 12.3}, {"order": "parallel spins with other moments on Ru", "energy_meV_per_magnetic_atom": 26}, {"order": "spins opposed in all of the Cr–Cr pairs at 2.77 Å, none at 3.24 Å and all at 6.06 Å", "energy_meV_per_magnetic_atom": 69}]}, "ground_state": {"method": "r²SCAN", "program": "dft", "energy_above_hull_meV_per_atom": 41}, "notes_on_the_results": {"notes": ["By their coarse meshes of k-points, the list's energies can be several meV off.", "The magnetic order is undecided, since the runs disagree on how the lowest states rank. One of them has a net moment of 0.4 μB per formula unit, and the values are for another. Spins are parallel out to 2.80 Å, and opposed in all of the Cr1–Cr2 pairs at 3.30 Å and in all at 4.30 Å.", "This is the lowest state found from 19 collinear starts. The list's distances and energies, per Cr, are from rougher runs with fewer k-points, on the structure relaxed from parallel spins. With the two compared states relaxed and with the full k-points, this state lies 89 meV per Cr below parallel spins. The list leaves out further states, from +27 up.", "This order ends lower than in the list, after a relaxation that strains the crystal by up to 1.9% and shifts atoms by up to 0.17 Å.", "It is a half-metal, with its gap in the spin of the negative moments."]}}